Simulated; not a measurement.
{"formula": "HfTiO4", "space_group": "P2_12_12", "property": "electric field gradients and quadrupole couplings", "method": {"name": "r²SCAN", "program": "dft", "known_error": "In our tests on 74 crystals, 83 quadrupole couplings of various elements lay typically 10% from the measured ones, and within 25% four times in five, though small ones can be far off."}, "notes": ["The gradients are for atoms at rest. Vzz is the tensor's principal value of largest size. A coupling is the size of eQVzz/h, for the isotope's tabulated quadrupole moment Q (Stone, IAEA, INDC(NDS)-0833, 2021). A site's number counts its element's sites in the structure's order.", "Spin–orbit coupling is left out, which can move the gradients at and beside Hf. In our tests it moved some heavy elements' by next to nothing, and Bi's in Bi₂Se₃ by over half.", "The remaining notes are on the crystal's structure and ground state.", "In a wide-gap oxide of Ti, V, Nb, Ta, Mo or W, the gap in r²SCAN is typically 0 to 15% below the measured edge of absorption, by our tests."], "caution": "Some of these results are doubtful; see the notes after them.", "values": {"sites": {"Hf": {"Vzz_1e21_V_per_m2": 10.3, "asymmetry": 0.93, "isotope": "177Hf", "quadrupole_coupling_size_MHz": 840, "highest_NQR_line_MHz": 163}, "Ti": {"Vzz_1e21_V_per_m2": -4.21, "asymmetry": 0.05, "Vzz_axis": "at 36° to its shortest bond (to O)", "isotope": "49Ti", "quadrupole_coupling_size_MHz": 25.1, "highest_NQR_line_MHz": 5.39}, "O1": {"Vzz_1e21_V_per_m2": -2.81, "asymmetry": 0.87, "isotope": "17O", "quadrupole_coupling_size_MHz": 1.74, "highest_NQR_line_MHz": 0.469}, "O2": {"Vzz_1e21_V_per_m2": -2.53, "asymmetry": 0.85, "isotope": "17O", "quadrupole_coupling_size_MHz": 1.57, "highest_NQR_line_MHz": 0.424}}}, "structure": {"cell": {"a": 4.707, "b": 5.083, "c": 5.635}, "sites": [["Hf", "2a", 0, 0, 0.0805], ["Ti", "2b", 0, 0.5, 0.4276], ["O", "4c", 0.2192, 0.3393, 0.147], ["O", "4c", 0.2358, 0.8246, 0.3748]], "relaxed_in": "r²SCAN", "starting_structure": "a calculated one from the Materials Project"}, "ground_state": {"method": "r²SCAN", "program": "dft", "energy_above_hull_meV_per_atom": 44, "magnetic_order": "none"}, "notes_on_the_results": {"notes": ["Among the atoms of Ti, Vzz lies along 2 different directions.", "Where the asymmetry is near 1, Vzz's sign and axis say little.", "The remaining notes are on the crystal's structure and ground state.", "Another structure of this formula, one from the Materials Project in space group P1, lies 15 meV per atom below the crystal."]}, "run_times": {"this_property": ["r²SCAN single point with electric field gradients (12 atoms, 300 k-points): 19 s on 4 vCPUs (AMD EPYC)."]}}